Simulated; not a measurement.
{"formula": "Eu4Ge4O11", "space_group": "Cmm2", "property": "electric field gradients and quadrupole couplings", "method": {"name": "r²SCAN", "program": "dft", "known_error": "In our tests on 74 crystals, none a known magnet or with a U, 83 quadrupole couplings lay typically 10% from the measured ones, but small ones can be far off, and in four salts with nearly degenerate d orbitals Fe's Mössbauer splittings were mostly 1.6 to 3 times too large."}, "notes": ["The gradients are for atoms at rest. Vzz is the tensor's principal value of largest size. A coupling is the size of eQVzz/h, for the isotope's tabulated quadrupole moment Q (Stone, IAEA, INDC(NDS)-0833, 2021). A site's number counts its element's sites in the structure's order.", "Spin–orbit coupling is left out, which can move the gradients at and beside Eu. In our tests it moved some heavy elements' by next to nothing, and Bi's in Bi₂Se₃ by over half.", "We haven't compared a gradient at Eu with measurement, so the known error doesn't cover it.", "The remaining notes are on the crystal's structure and ground state.", "r²SCAN puts Eu's filled 4f levels too high, which narrows the gap of a compound of divalent Eu or closes it, and its volume can be 5% too small.", "Without a U, r²SCAN can turn an insulating oxide or halide with moments into a metal.", "r²SCAN can choose the wrong magnetic order in a metal."], "caution": "Some of these results are doubtful; see the notes after them.", "values": {"sites": {"Eu1": {"Vzz_1e21_V_per_m2": -9.36, "asymmetry": 0.37, "isotope": "151Eu", "quadrupole_coupling_size_MHz": 204, "highest_NQR_line_MHz": 59.7}, "Eu2": {"Vzz_1e21_V_per_m2": -9.89, "asymmetry": 0.9, "isotope": "151Eu", "quadrupole_coupling_size_MHz": 216, "highest_NQR_line_MHz": 58.1}, "Ge1": {"Vzz_1e21_V_per_m2": 8.46, "asymmetry": 0.91, "isotope": "73Ge", "quadrupole_coupling_size_MHz": 40.1, "highest_NQR_line_MHz": 6.21}, "Ge2": {"Vzz_1e21_V_per_m2": 10.6, "asymmetry": 0.5, "isotope": "73Ge", "quadrupole_coupling_size_MHz": 50.3, "highest_NQR_line_MHz": 8.21}, "O1": {"Vzz_1e21_V_per_m2": 10.8, "asymmetry": 0.14, "Vzz_axis": "along a (towards a neighbouring Ge)", "isotope": "17O", "quadrupole_coupling_size_MHz": 6.71, "highest_NQR_line_MHz": 2.0}, "O2": {"Vzz_1e21_V_per_m2": 10.0, "asymmetry": 0.09, "Vzz_axis": "along a", "isotope": "17O", "quadrupole_coupling_size_MHz": 6.22, "highest_NQR_line_MHz": 1.86}, "O3": {"Vzz_1e21_V_per_m2": 9.84, "asymmetry": 0.04, "Vzz_axis": "along a", "isotope": "17O", "quadrupole_coupling_size_MHz": 6.09, "highest_NQR_line_MHz": 1.83}, "O4": {"Vzz_1e21_V_per_m2": 8.88, "asymmetry": 0.06, "Vzz_axis": "towards a neighbouring Ge", "isotope": "17O", "quadrupole_coupling_size_MHz": 5.5, "highest_NQR_line_MHz": 1.65}, "O5": {"Vzz_1e21_V_per_m2": 9.58, "asymmetry": 0.01, "Vzz_axis": "along b (towards a neighbouring Ge)", "isotope": "17O", "quadrupole_coupling_size_MHz": 5.93, "highest_NQR_line_MHz": 1.78}, "O6": {"Vzz_1e21_V_per_m2": 9.4, "asymmetry": 0.11, "Vzz_axis": "along c (towards a neighbouring Ge)", "isotope": "17O", "quadrupole_coupling_size_MHz": 5.82, "highest_NQR_line_MHz": 1.74}, "O7": {"Vzz_1e21_V_per_m2": 10.1, "asymmetry": 0.15, "Vzz_axis": "along c (towards a neighbouring Ge)", "isotope": "17O", "quadrupole_coupling_size_MHz": 6.24, "highest_NQR_line_MHz": 1.86}}}, "structure": {"cell": {"a": 7.37, "b": 7.963, "c": 7.822}, "sites": [["Eu", "4e", 0, 0.2432, 0], ["Eu", "4e", 0, 0.2469, 0.4984], ["Ge", "4d", 0.2514, 0, 0.7494], ["Ge", "4d", 0.2619, 0, 0.2511], ["O", "2a", 0, 0, 0.215], ["O", "2a", 0, 0, 0.8019], ["O", "2b", 0, 0.5, 0.6927], ["O", "4c", 0.25, 0.25, 0.2509], ["O", "4c", 0.25, 0.25, 0.7494], ["O", "4d", 0.2021, 0, 0.5178], ["O", "4d", 0.2936, 0, 0.9828]], "relaxed_in": "r²SCAN", "starting_structure": "a calculated one from the Open Quantum Materials Database"}, "ground_state": {"method": "r²SCAN", "program": "dft", "energy_above_hull_meV_per_atom": 149, "magnetic_order": "ferromagnetic", "kind_of_order_is_decided_in_this_method": false}, "notes_on_the_results": {"notes": ["By Löwdin's projections, O1's p orbital along the axis of Vzz holds 1.49 electrons, and the two across it 1.75 each on average; O2's p orbital along the axis of Vzz holds 1.51 electrons, and the two across it 1.75 each on average; O7's p orbital along the axis of Vzz holds 1.50 electrons, and the two across it 1.75 each on average. These counts move charge from anions to cations, so they compare only between sites with like neighbours, and to about 0.03 electron. In our tests such counts followed large changes of a gradient, but not always those of about 10%.", "At Eu1, Eu2, Ge1 and Ge2, a coarser mesh of k-points may change the gradient by up to a quarter, or by 0.04 × 10²¹ V/m² where it is small.", "The gradients are those of the magnetic state, whose order, uneven filling of the orbitals or slight distortion can give a site a gradient or an asymmetry that the structure's symmetry forbids. Where it makes a site's atoms differ, the largest is given. Vzz runs from −9.89 to +9.30 at Eu2. An NQR line leaves out the hyperfine field of that order, which would split it.", "Where the asymmetry is near 1, Vzz's sign and axis say little.", "The remaining notes are on the crystal's structure and ground state.", "The crystal's relaxation began in space group P1 with 19 atoms in the primitive cell, and ended within 0.03 Å of the higher symmetry of space group Cmm2.", "The magnetic order is undecided, since the lowest states are too close to rank with confidence."]}, "run_times": {"this_property": ["r²SCAN single point with electric field gradients, 2 runs (19 atoms, spin-polarised): 17 min (392 k-points) and 50 min (800 k-points) on 16 vCPUs (Intel Xeon).", "r²SCAN single point (19 atoms, 392 k-points, spin-polarised): 32 min on 16 vCPUs (Intel Xeon).", "Together these used 26 vCPU-hours."]}}